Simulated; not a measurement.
{"formula": "Sb3SeBr7", "space_group": "P3m1", "property": "orbital make-up of the electronic states", "method": {"name": "r²SCAN+rVV10, with Löwdin's projections of the states", "program": "our DFT code", "known_error": "In our tests on 61 crystals, our DFT code and VASP agreed within 0.05 eV on a centre and 1 point on a share nine times in ten, but another choice of orbitals often changes a share by 10 to 60% of itself, and typically moves a centre by 0.1 eV, or by 0.3 for an early metal's d and 0.7 for a metal's p."}, "notes": ["Our DFT code projects the states on free atoms' orbitals, made orthogonal by Löwdin's method, and our own script averages over energy, so counts and shares are approximate.", "A shell's centre is the mean energy of the middle 80% of its filled states, over all its element's atoms, and its marks are the means around their 10% and 90% points. Its count includes its share of the bonds, so a formally empty shell has one too.", "Energies are from the valence-band top, and states are counted down to −17 eV. A shell may have gaps between its marks, so its centre is a mean and needn't be a level. Weight in a distant band can pull a mark far out, and the centre too.", "The shares of the highest filled and the lowest empty state are means over any states that are degenerate with them. Those within 0.3 eV can differ, since a flatter band nearby can outweigh that state.", "The rest of the states lies in shells that aren't named, such as most elements' outer s, or in no orbital, as between the atoms.", "These states are calculated without spin–orbit coupling, which would split Br 4p, Sb 5p and Se 4p.", "The remaining notes are on the crystal's structure and ground state.", "The gap of a halide in r²SCAN+rVV10 is typically 25 to 35% too narrow, by our tests.", "With spin–orbit coupling a gap in r²SCAN+rVV10 is usually too narrow, so it needn't be nearer the real one than the gap without."], "caution": "The crystal's structure or ground state is in some doubt; see the notes after the results.", "values": {"filled_shells": {"Sb 5s": {"electrons_per_atom": 2.0, "centre_eV": -7.75, "lower_mark_eV": -11.4, "upper_mark_eV": -0.4}, "Sb 5p": {"electrons_per_atom": 2.2, "centre_eV": null, "lower_mark_eV": null, "upper_mark_eV": -2.5}, "Se 4p": {"electrons_per_atom": 4.4, "centre_eV": -2.24, "lower_mark_eV": -5.7, "upper_mark_eV": -0.3}, "Br 4p": {"electrons_per_atom": 5.3, "centre_eV": -2.25, "lower_mark_eV": -4.2, "upper_mark_eV": -0.8}}, "shares_within_0.3_eV_of_the_valence_band_top_percent": {"Br 4p": 59, "Se 4p": 20, "Sb 5s": 18, "Sb 5p": 2, "the rest": 1}, "shares_within_0.3_eV_of_the_conduction_band_bottom_percent": {"Sb 5p": 67, "Br 4p": 16, "Se 4p": 4, "the rest": 13}, "shares_of_the_highest_filled_state_percent": {"Br 4p": 55, "Se 4p": 23, "Sb 5s": 19, "Sb 5p": 1, "the rest": 1}, "shares_of_the_lowest_empty_state_percent": {"Sb 5p": 69, "Br 4p": 15, "Se 4p": 1, "the rest": 14}}, "structure": {"cell": {"a": 8.016, "c": 6.372}, "sites": [["Sb", "3d", 0.1624, 0.8376, 0], ["Se", "1a", 0, 0, 0.2471], ["Br", "1b", "1/3", "2/3", 0.7103], ["Br", "3d", 0.5026, 0.4974, 0.2485], ["Br", "3d", 0.8347, 0.1653, 0.7391]], "relaxed_in": "r²SCAN+rVV10", "starting_structure": "a calculated one, made by putting other elements into a structure from the Materials Project or the Crystallography Open Database and relaxing it with the learned potential PET-OMat"}, "ground_state": {"method": "r²SCAN+rVV10", "program": "our DFT code", "energy_above_hull_meV_per_atom": 32, "magnetic_order": "none"}, "notes_on_the_results": {"notes": ["Part of Sb 5p lies far down, among the s bands, which pull its lower mark down to −12.1 eV, and can pull its centre too, which comes out at −4.33 eV, so neither is given as a value.", "The remaining notes are on the crystal's structure and ground state.", "Another structure of this formula, one from Alexandria in space group Cm, lies 5 meV per atom below the crystal."]}, "run_times": {"this_property": ["Our DFT code, r²SCAN+rVV10 single point with density of states (11 atoms, 4×4×4 k-mesh, 576-point k-mesh for the density of states): 21 s on 16 vCPUs (AMD EPYC)."]}}